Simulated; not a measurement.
{"formula": "CaO", "space_group": "Fm-3m", "property": "point defect", "of": {"defect": "Ce on Ca's site"}, "method": {"name": "r²SCAN supercell at one k-point, searched from several starting structures in PBEsol, corrected for its size, and set against HSE06's band edges", "program": "VASP 6.6.1, with our DFT code for the band edges and the permittivity, and pydefect 0.10.1 for the correction", "known_error": "Levels of a 4f shell weren't checked against measurement, but in r²SCAN Eu's lay 1.1 and 2.9 eV nearer the valence band, in two crystals, than an empirical model of spectra puts them; formation energies were 0.5 eV off for Schottky and Frenkel pairs, nearly all in halides, and a like calculation of neutral oxygen vacancies was 0.8 eV off."}, "notes": ["Where Ce has a partly filled d or f shell, its levels are less sure, since r²SCAN misplaces such a shell. Spin–orbit coupling is left out, though it is strong in the f shell of Ce.", "The remaining notes are on the crystal's structure and ground state.", "The gap in r²SCAN is typically 20 to 30% too narrow, by our tests."], "caution": "Some of these results are doubtful; see the notes after them.", "values": {"host_band_gap_eV": 5.31, "stable_charges": [2, 1, 0], "further_charges_may_be_stable": true, "transition_levels": [{"charges": "+2/+1", "above_valence_band_eV": 2.78, "below_conduction_band_eV": 2.53}, {"charges": "+1/0", "above_valence_band_eV": null, "below_conduction_band_eV": null}], "formation_energy_with_fermi_level_at_valence_band_top_eV": {"+2": -6.59, "+1": -3.81, "0": null}, "formation_energy_with_fermi_level_in_mid_gap_eV": -1.28, "growth_for_these_energies": {"favours_the_defect": "most", "chemical_potentials_from_elements_at_0_K_eV": {"Ce": -0.2, "Ca": -0.48}, "in_equilibrium_with": ["solid CeO from the Materials Project"]}, "unpaired_electrons": {"+2": 0, "+1": 1}, "capture_of_a_carrier": {"charge_before": 1, "captures": "hole", "zero_phonon_line_eV": 2.78, "relaxation_energy_eV": 0.89, "mean_phonon_energy_meV": 63, "huang_rhys_factor": 14.0, "classical_barrier_to_nonradiative_capture_eV": 1.01, "emission_peak_if_radiative_eV": 1.89, "emission_width_at_300_K_eV": 0.61}}, "structure": {"cell": {"a": 4.795}, "sites": [["Ca", "4a", 0, 0, 0], ["O", "4b", 0.5, 0.5, 0.5]], "relaxed_in": "r²SCAN", "starting_structure": "a measured one from the Crystallography Open Database"}, "ground_state": {"method": "r²SCAN", "program": "our DFT code", "energy_above_hull_meV_per_atom": 0, "magnetic_order": "none"}, "notes_on_the_results": {"notes": ["Charges from +2 to −4 were calculated, in a supercell of 54 atoms whose images lie 10.2 Å apart. There, at one mean-value k-point, away from Γ, VASP relaxed 25 defect structures with PBEsol, and then, with r²SCAN, the best at each charge that the defect held. A relaxation stops, often at its first step in the second functional, once it is predicted to gain under 4 meV more in the first or 8 meV in the second, and that gain is counted. One that runs out of steps may have up to 50 meV left. The size correction (after Kumagai and Oba) uses a static permittivity of 14.0.", "Aligned by the mean electrostatic potential, HSE06's valence-band top lies 0.72 eV below r²SCAN's, and its conduction-band bottom 0.40 eV above r²SCAN's, whose gap is 4.19 eV with the supercell's settings. Unless it is said below, a deep level stays put while those edges move, so its depth changes by that edge's shift.", "The level (+1/0) isn't given: a further electron may well be held like the one before it, but this method can't show how deeply. It isn't known whether the defect can turn negative.", "At a charge of +2, it has 6 O at 2.28 Å, where Ca had 6 O at 2.40 Å. At a charge of +1, with one unpaired electron and 93% of the atoms' spin on one Ce, it has 6 O at 2.37 Å, where Ca had 6 O at 2.40 Å.", "At a charge of +1 the defect can capture a hole from the valence-band top, which frees 2.78 eV. The atoms then move, by 1.0 amu^½ Å in mass-weighted distance, and give 0.89 eV to phonons, so the emission peaks at 1.89 eV. Of that relaxation, 0.42 eV is the correction for the cell's size, mostly for the ions' polarisation beyond it. The motion and its forces are only those within the cell. By the forces that set off that motion, the phonons' mean energy is 63 meV, and so the Huang–Rhys factor is 14. That makes the band 0.56 eV wide at half its height in the cold, and 0.61 eV at 300 K. The two states' parabolas cross 1.0 eV up, which is the classical barrier to capture without light. Any error in HSE06's gap passes into these energies. Stiff modes rule the phonons' mean energy, so the Huang–Rhys factor is a lower bound. This isn't the light of a transition within Ce's own d or f shells, which wasn't calculated. The hole is taken from its band's edge, though by this method it first traps itself in this crystal, by 0.18 eV, which would lower the zero-phonon line by as much. In our tests in GaN, this method's emission peaks were 0.15 to 0.9 eV too low.", "These further numbers aren't settled. By r²SCAN's own states, at +2, +1, 0, −2, −3 and −4, (+1/0) lies 0.20 eV inside the conduction band.", "These numbers aren't settled, and are only for information. With the Fermi level at the valence-band top, the formation energy came out at 1.46 eV or less at a charge of 0 and 25.17 eV at −4. A bound isn't a run's energy, but that of the next charge with a weakly bound carrier added.", "With the Fermi level at the valence-band top, the formation energy is 13.33 eV at a charge of −2 and 18.17 eV at −3. By these runs those charges are never stable, and in a larger cell the defect may not keep them.", "O₂ is taken as no richer than at 1000 K and 1 bar, and all else is at 0 K. With the Fermi level less than 3.81 eV above the valence-band top its energy is below zero, so it would form until it had pushed the Fermi level back.", "Only the nearest neighbours are listed, so longer bonds may be left out. HSE06 often makes so wide a gap too narrow, by a few tenths of an eV or, in the widest, by over 2 eV, so levels may lie further from one edge or both than is given, and one just inside the true gap may be missed. The edges' error also passes into the formation energies of charged states, and of those with a shallow or localised carrier."]}, "run_times": {"this_property": ["Our DFT code, r²SCAN single point (2 atoms, 7×7×7 k-mesh): 4 s on 4 vCPUs (Intel Xeon).", "Our DFT code, HSE06 single point (2 atoms, 6×6×6 k-mesh): 2 s on 16 vCPUs (Intel Xeon).", "Our DFT code, r²SCAN single point with band energies (2 atoms, 9×9×9 k-mesh, bands at 4 k-points): 4 s on 4 vCPUs (Intel Xeon).", "Our DFT code, r²SCAN DFPT Γ-point phonons, permittivity and Born charges with their ground state (2 atoms, 7×7×7 k-mesh, 7×7×7 k-mesh for the density and further k-points of its own for the field's response): 7 s on 4 vCPUs (Intel Xeon).", "pydefect, finite-size charge corrections, 27 runs: 2 to 3 s each on 4 vCPUs, summing to 62 s.", "Its runs, timed or not, include those on the perfect crystal, and any on an element, but not those behind its hull of competing phases."]}}